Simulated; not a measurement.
{"title": "The residual resistivity of CuAl2 (θ phase) with Zn on sites of Al, 24.8 for each 100 of all its sites, which is 37% of its Al sites", "composition, at.%": {"Cu": 33.3, "Al": 41.9, "Zn": 24.8}, "the perfect crystal": "CuAl2 (θ phase), I4/mcm (140)", "series": ["The residual resistivity of CuAl2 (θ phase) with Zn on sites of Al", "The residual resistivity of CuAl2 (θ phase) with defects, about 25 for each 100 of all the crystal's sites", "The residual resistivity of aluminides with Zn on sites of Al, about 25 for each 100 of all the crystal's sites"], "method": "The Kubo–Greenwood formula, summed by our own script on the levels and velocities of plane-wave PAW DFT in VASP 6.6.1, in r²SCAN, PBEsol and LDA, all on structures that PBEsol relaxed at 400 eV on 2×2×2 k-points. Each method has one self-consistent run on each cell, on 8 other inequivalent k-points, at 400 eV, with a Gaussian smearing of 0.1 eV and the PBE PAW datasets Al, Cu and Zn. The runs have no spin, and no moments were tried. A periodic cell conducts perfectly by itself, so each one's conductivity, as a mean over directions, was summed with an added scattering rate η of 0.1 to 0.5 eV (a Lorentzian's half width), and fitted to 1/(ρ + aη) + cη. The result is the cells' mean ρ, and the extrapolation is our own. The atoms are at rest, so it leaves out phonons, as well as grain boundaries, surfaces, spin–orbit coupling and localisation beyond the cell.", "structures found by": "Three supercells of different shapes each had 70 Cu and 140 Al sites. In each, 52 random Al atoms were replaced by Zn. Each cell was shaken and relaxed on the learned potential PET-MAD, and PBEsol then relaxed its atoms and its cell. The disorder is frozen in, and wasn't annealed. We didn't calculate whether the crystal would hold so much, or would hold it in this form, so a real film may instead have other defects, clusters or a second phase.", "our tests": "We compared about 680 of our results with about 3 defects for each 100 sites, in PBEsol, with the dilute limit by another method and program, which they needn't match exactly. In hosts with ample carriers, about 530 defects with no spin gave a median of 0.99 times that limit, with four fifths between 0.78 and 1.22 times, and all between 0.3 and 2.5. Another 70 weak scatterers, whose limit is under 5 µΩ·cm, gave 0.8 to 2.3 times, and 34 that were run with spin 0.2 to 1.9. In semimetals and other hosts with few carriers, 46 gave 0.1 to 3.3 times. That leaves out the cases that we call unresolved and ten whose guests lay in another place, and no larger amount was compared. The functionals share these errors, so their spread is no bound on them.", "lab check": "This method narrowly passed its lab check on crystals. r²SCAN (or PBEsol, for three with moments) was off by a factor of 1.32 on average, where our limit for passing is 1.35, against the measured residual resistivities of 21 crystals with 2 to 26% of vacancies or solutes. It gave 0.6 to 1.3 times the measured value, but 3.5 times for one nitride whose perfect crystal is unstable. It put in the right order all ten pairs that differ only in amount, and whose measured values differ by over 20%. None had interstitials or exchanged atoms, and none was of NiAl, TiN, Ru, Mo, Rh or Ir.", "results": {"r²SCAN": {"the residual resistivity, in µΩ·cm": 10.7, "the same from each cell alone, µΩ·cm": [10.8, 8.8, 12.4], "the same from η of 0.2 to 0.6 eV, µΩ·cm": 12.0, "the same for the perfect crystal, which should give zero, µΩ·cm": 0.8, "states at the Fermi level, per eV and atom": 0.32, "the perfect crystal's states there": 0.29}, "PBEsol": {"the residual resistivity, in µΩ·cm": 9.5, "the same from each cell alone, µΩ·cm": [9.1, 8.2, 11.1], "the same from η of 0.2 to 0.6 eV, µΩ·cm": 10.7, "the same for the perfect crystal, which should give zero, µΩ·cm": 0.7, "states at the Fermi level, per eV and atom": 0.34, "the perfect crystal's states there": 0.31}, "LDA": {"the residual resistivity, in µΩ·cm": 9.1, "the same from each cell alone, µΩ·cm": [8.7, 8.0, 10.7], "the same from η of 0.2 to 0.6 eV, µΩ·cm": 10.3, "the same for the perfect crystal, which should give zero, µΩ·cm": 0.7, "states at the Fermi level, per eV and atom": 0.34, "the perfect crystal's states there": 0.31}}, "the methods' range, as % of their mean": 16, "the resistivity over the number of defects for each 100 of all the sites, µΩ·cm": {"r²SCAN": 0.43, "PBEsol": 0.38, "LDA": 0.37}, "each element's rough share of the states at the Fermi level within the atoms' spheres, in r²SCAN, %": {"Cu": 49, "Al": 26, "Zn": 25}, "the relaxed cells, in PBEsol": {"density, g/cm³": 5.71, "the perfect crystal's density, g/cm³": 4.49, "swelling over the perfect crystal with as many sites, % by volume (unsure by 0.5 points or more)": -2.2, "the largest principal strain of any cell against the perfect crystal, at equal volumes, % (unsure by up to 2 points)": 2.7, "rms move of the atoms from their sites, Å": 0.06, "shortest and typical distance from an atom of the first element to the nearest of the second, Å": {"Zn–Zn": [2.62, 2.75], "Zn–Cu": [2.52, 2.55], "Zn–Al": [2.63, 2.69], "Cu–Cu": [2.33, 2.35], "Cu–Al": [2.5, 2.53], "Al–Al": [2.68, 2.72]}}, "the first cell": {"vectors, Å": [[-12.091, -5.948, 4.519], [-6.087, 11.847, -4.687], [-3.191, -9.021, -11.857]], "atoms, Å": [["Al", -17.31, -2.16, -9.57], ["Al", -16.25, -6.96, -7.34], ["Al", -14.3, 0.81, -11.93], ["Al", -13.22, -4.05, -9.63], ["Al", -13.25, -2.2, -11.97], ["Al", -14.32, -1.07, -9.57], ["Al", -5.21, -8.15, -9.51], ["Al", -10.21, -1.15, -11.86], ["Al", -11.27, 1.88, -11.89], ["Al", -14.29, -5.11, -7.2], ["Al", -13.13, -9.84, -4.95], ["Al", -13.23, -8.06, -7.3], ["Al", -14.25, -6.9, -4.86], ["Al", -10.21, -5.22, -9.59], ["Al", -8.28, 0.76, -11.82], ["Al", -7.14, -4.08, -9.56], ["Al", -13.17, 1.92, -9.58], ["Al", -7.11, -8.04, -7.21], ["Al", -5.21, -2.11, -9.43], ["Al", -4.04, -6.94, -7.18], ["Al", -5.16, -3.93, -7.16], ["Al", -16.22, 0.85, -9.56], ["Al", -14.28, 0.81, -7.19], ["Al", -13.14, -2.22, -7.23], ["Al", -14.29, -1.01, -4.88], ["Al", -11.25, 3.83, -9.5], ["Al", -10.15, -1.1, -7.25], ["Al", -10.14, 0.75, -9.53], ["Al", -11.26, 1.93, -7.18], ["Al", -2.14, -5.0, -7.08], ["Al", -7.13, 1.99, -9.5], ["Al", -19.22, -2.12, -7.26], ["Al", -11.24, -2.17, -4.83], ["Al", -10.1, -6.97, -2.54], ["Al", -10.09, -5.14, -4.9], ["Al", -11.17, -3.97, -2.51], ["Al", -8.27, 0.86, -7.12], ["Al", -7.02, -3.89, -4.86], ["Al", -7.14, -2.09, -7.19], ["Al", -8.22, -0.96, -4.8], ["Al", -17.3, -2.05, -4.9], ["Al", -16.24, -5.06, -4.95], ["Al", -5.21, 2.03, -7.05], ["Al", -10.15, 4.94, -7.13], ["Al", -4.0, -5.01, -4.77], ["Al", -5.13, -3.87, -2.41], ["Al", -19.17, 2.06, -4.92], ["Al", -16.21, 0.9, -4.89], ["Al", -8.18, -5.05, -2.46], ["Al", -13.11, 1.97, -4.86], ["Al", -13.15, 3.87, -7.2], ["Al", -14.23, 4.95, -4.8], ["Al", -14.27, 0.85, -2.48], ["Al", -13.08, -3.97, -0.22], ["Al", -13.16, -2.15, -2.55], ["Al", -14.27, -1.0, -0.17], ["Al", -10.13, -0.96, -2.47], ["Al", -10.16, 0.9, -4.79], ["Al", -8.22, 6.85, -7.09], ["Al", -8.25, 4.96, -4.79], ["Al", -16.11, 4.94, -2.54], ["Al", -10.06, -4.98, -0.1], ["Al", -8.18, 0.95, -2.42], ["Al", -7.03, -3.89, -0.09], ["Al", -7.06, -2.01, -2.44], ["Al", -8.17, -0.84, -0.07], ["Al", -5.09, 2.03, -2.4], ["Al", -2.06, 0.8, -2.32], ["Al", -7.1, 7.94, -4.75], ["Al", -5.08, -2.0, -0.04], ["Al", -10.15, 4.96, -2.5], ["Al", -14.42, -5.21, -11.94], ["Al", -8.17, 6.82, -2.37], ["Al", -7.09, 3.84, -2.41], ["Al", -17.22, 3.84, -0.15], ["Al", -8.33, -1.14, -14.2], ["Al", -16.24, -1.08, -11.99], ["Al", -10.17, -11.01, -9.61], ["Al", -11.24, -9.87, -7.22], ["Al", -3.96, 0.87, -0.03], ["Al", -17.45, -8.18, -9.64], ["Al", -4.08, -7.0, -11.87], ["Al", -13.04, -2.11, 2.17], ["Al", -5.24, -4.05, -11.8], ["Al", -14.26, -11.02, -7.29], ["Al", -19.23, -4.06, -9.66], ["Al", -19.21, -2.18, -12.02], ["Al", -14.26, -12.88, -4.96], ["Cu", -18.36, -6.12, -8.48], ["Cu", -6.19, -0.11, -10.65], ["Cu", -15.28, -3.11, -10.77], ["Cu", -15.23, -3.11, -8.42], ["Cu", -12.25, -0.15, -13.07], ["Cu", -12.25, -0.16, -10.72], ["Cu", -15.24, -8.96, -6.11], ["Cu", -15.19, -8.95, -3.76], ["Cu", -12.29, -6.03, -8.42], ["Cu", -12.23, -6.05, -6.06], ["Cu", -9.23, -3.2, -10.71], ["Cu", -9.16, -3.18, -8.36], ["Cu", -9.13, -8.99, -6.05], ["Cu", -15.17, 2.86, -8.38], ["Cu", -6.1, -6.04, -8.34], ["Cu", -6.05, -5.98, -5.99], ["Cu", -18.31, -0.06, -8.44], ["Cu", -18.27, -0.02, -6.09], ["Cu", -15.26, -3.03, -6.08], ["Cu", -15.26, -3.04, -3.72], ["Cu", -12.23, -0.14, -8.38], ["Cu", -12.19, -0.13, -6.03], ["Cu", -9.21, 2.84, -10.68], ["Cu", -9.23, 2.85, -8.33], ["Cu", -12.13, -6.0, -3.71], ["Cu", -12.08, -5.98, -1.35], ["Cu", -9.15, -3.05, -6.01], ["Cu", -9.12, -3.03, -3.66], ["Cu", -6.2, -0.02, -8.31], ["Cu", -6.2, -0.02, -5.96], ["Cu", -6.08, -5.92, -3.64], ["Cu", -12.21, 5.91, -5.98], ["Cu", -3.1, -2.96, -5.93], ["Cu", -3.07, -2.97, -3.58], ["Cu", -6.17, 5.95, -8.26], ["Cu", -6.21, 5.88, -5.91], ["Cu", -15.15, 2.9, -6.03], ["Cu", -15.16, 2.88, -3.68], ["Cu", -15.17, -3.08, -1.37], ["Cu", -3.0, 2.85, -3.54], ["Cu", -12.21, -0.09, -3.68], ["Cu", -12.23, -0.1, -1.33], ["Cu", -9.21, 2.91, -5.98], ["Cu", -9.16, 2.93, -3.62], ["Cu", -12.09, -5.94, 1.01], ["Cu", -12.02, -5.95, 3.35], ["Cu", -9.1, -2.97, -1.29], ["Cu", -9.03, -2.92, 1.06], ["Cu", -6.18, 0.04, -3.61], ["Cu", -6.09, 0.02, -1.24], ["Cu", -9.15, 8.9, -5.91], ["Cu", -9.11, 8.87, -3.56], ["Cu", -15.21, 2.91, -1.33], ["Cu", -18.4, -6.15, -10.84], ["Cu", -12.2, 5.91, -3.62], ["Cu", -12.12, 5.88, -1.27], ["Cu", -12.23, -0.04, 1.03], ["Cu", -15.34, -9.04, -8.47], ["Cu", -9.18, 2.96, -1.27], ["Cu", -12.33, -6.11, -10.77], ["Cu", -6.18, 5.88, -3.56], ["Cu", -9.29, -3.16, -13.07], ["Cu", -12.2, -11.91, -8.44], ["Cu", -12.18, -11.97, -6.1], ["Cu", -9.25, -8.96, -10.75], ["Cu", -9.19, -8.99, -8.4], ["Cu", -2.97, 2.89, -1.19], ["Cu", -6.12, -6.12, -10.69], ["Cu", -9.17, 2.86, -15.36], ["Cu", -9.18, 2.84, -13.02], ["Zn", -16.3, -5.17, -9.63], ["Zn", -17.33, -4.02, -7.31], ["Zn", -10.2, 0.79, -14.24], ["Zn", -11.26, -2.26, -9.51], ["Zn", -10.17, -6.94, -7.24], ["Zn", -11.22, -4.05, -7.2], ["Zn", -7.19, -2.24, -11.85], ["Zn", -8.25, -1.12, -9.55], ["Zn", -8.19, -5.17, -7.13], ["Zn", -8.14, -6.93, -4.86], ["Zn", -4.07, -5.07, -9.48], ["Zn", -11.17, -8.05, -4.87], ["Zn", -16.23, -1.02, -7.28], ["Zn", -17.28, 2.02, -7.24], ["Zn", -13.19, -4.0, -4.88], ["Zn", -8.22, 4.93, -9.46], ["Zn", -4.1, -0.92, -7.12], ["Zn", -5.11, -1.97, -4.76], ["Zn", -14.21, -5.13, -2.54], ["Zn", -13.12, -8.0, -2.54], ["Zn", -14.18, -6.87, -0.19], ["Zn", -17.22, 3.84, -4.84], ["Zn", -16.23, -1.0, -2.52], ["Zn", -17.27, 1.99, -2.52], ["Zn", -11.25, 3.86, -4.79], ["Zn", -11.25, 1.99, -2.47], ["Zn", -7.07, 2.1, -4.84], ["Zn", -7.15, 3.86, -7.17], ["Zn", -11.16, -2.06, -0.08], ["Zn", -11.06, -3.89, 2.23], ["Zn", -5.1, 3.87, -4.7], ["Zn", -4.08, -0.92, -2.45], ["Zn", -4.09, 0.84, -4.77], ["Zn", -0.98, -2.04, -2.37], ["Zn", -2.0, -0.95, 0.0], ["Zn", -14.21, 6.85, -2.41], ["Zn", -13.16, 1.99, -0.17], ["Zn", -13.12, 3.85, -2.45], ["Zn", -17.35, -4.12, -11.96], ["Zn", -10.16, 6.87, -4.76], ["Zn", -11.17, 7.95, -2.41], ["Zn", -13.26, -9.89, -9.69], ["Zn", -10.19, 0.91, -0.14], ["Zn", -14.38, -7.01, -9.63], ["Zn", -7.07, 2.08, -0.1], ["Zn", -11.34, -4.07, -11.89], ["Zn", -4.06, 4.91, -2.39], ["Zn", -16.21, 0.84, -0.23], ["Zn", -11.29, -8.08, -9.54], ["Zn", -8.24, -5.21, -11.88], ["Zn", -7.17, -9.95, -9.59], ["Zn", -8.21, -6.95, -9.53]]}, "run_times": ["relaxations with the learned potential PET-MAD, and not DFT, 4 runs (210 atoms): 27 to 43 s each on 4 vCPUs (AMD EPYC, Intel Xeon).", "PBEsol relaxation, in VASP, 6 runs (210 atoms): 405 to 8,497 s each on 32 vCPUs (AMD EPYC, Intel Xeon).", "r²SCAN single point with optical matrix elements, in VASP, 6 runs (210 atoms): 1,344 to 5,526 s each on 32 vCPUs (AMD EPYC, Intel Xeon).", "PBEsol single point with optical matrix elements, in VASP, 6 runs (210 atoms): 1,406 to 3,054 s each on 32 vCPUs (AMD EPYC, Intel Xeon).", "LDA single point with optical matrix elements, in VASP, 6 runs (210 atoms): 1,351 to 4,256 s each on 32 vCPUs (AMD EPYC)."]}